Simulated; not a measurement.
{"formula": "Sr2Ni5Ge4", "space_group": "Fmmm", "property": "relaxed structure and formation energy", "method": {"name": "r²SCAN", "program": "dft", "known_error": "On alloys and other crystals with few anions or none in our tests, it missed measured formation enthalpies by 0.05 eV per atom and volumes by 1.5% on average. Its competing phases and elements may have used any of our builds. Put on one zero, their energies agreed within 0.13 meV per atom in nine of ten, but about one magnetic run in fifty ended in another state."}, "notes": ["A learned potential took the relaxation's first steps, and DFT finished it. No distortion of lower symmetry was looked for, except any that an order of spins or orbitals brings, so the crystal may be unstable against one.", "The hull is built from a list of measured and predicted phases of these elements, in the same method. Most of those were relaxed by a learned potential and then loosely by DFT, which in a few left the potential's cell as it was.", "In our tests the cohesive energies of 22 transition metals missed by 0.4 eV per atom on average, and a compound carries its elements' errors in proportion.", "The states at the Fermi level are averaged over about 0.1 eV.", "A label such as Ni1 counts that element's sites, in the structure's order.", "The formation energy is relative to fcc Sr (ferromagnetic in r²SCAN, unlike the real metal; the moments lower that metal by about 8 meV per Sr atom), ferromagnetic fcc Ni and diamond Ge."], "values": {"formation_energy_eV_per_atom": -0.418, "energy_above_hull_meV_per_atom": 69, "cohesive_energy_eV_per_atom": 4.27, "band_gap_eV": 0.0, "states_at_fermi_level_per_eV_per_atom": 0.68, "unenhanced_sommerfeld_coefficient_mJ_per_K2_per_mol_of_atoms": 1.6, "density_g_per_cm3": 6.67, "volume_Å3_per_atom": 17.19, "magnetic_order": "none", "dimensions_of_bonding": 3, "is_polar": false, "nearest_neighbours_Å": {"Ni–Ge": 2.35, "Sr–Ge": 3.22}, "neighbours": {"Sr": "8 Ge (4 at 3.22, 2 at 3.43 and 2 at 3.56 Å), 10 Ni (4 at 3.25, 2 at 3.34 and 4 at 3.44 Å) and 1 Sr at 3.74 Å", "Ni1": "4 Ge at 2.36 Å, 4 Ni at 2.88 Å and 4 Sr at 3.34 Å", "Ni2": "4 Ge at 2.38 Å, 4 Ni (2 at 2.77 and 2 at 2.88 Å) and 4 Sr at 3.44 Å [2 more Ni at 3.37 Å]", "Ni3": "4 Ge at 2.35 Å, 2 Ni at 2.77 Å and 4 Sr at 3.25 Å", "Ge": "5 Ni (2 at 2.35, 1 at 2.36 and 2 at 2.38 Å), 4 Sr (2 at 3.22, 1 at 3.43 and 1 at 3.56 Å) and 4 Ge (1 at 3.25, 2 at 3.31 and 1 at 3.42 Å)"}, "lowest_mixture_of_other_formulas": [{"formula": "SrNi2Ge2", "space_group": "I4/mmm", "share_of_atoms": 0.455, "formation_energy_eV_per_atom": -0.521, "structure_is_from": "the Materials Project"}, {"formula": "SrNi5Ge3", "space_group": "Cmcm", "share_of_atoms": 0.409, "formation_energy_eV_per_atom": -0.428, "structure_is_from": "Alexandria"}, {"formula": "SrNiGe", "space_group": "Pnma", "share_of_atoms": 0.136, "formation_energy_eV_per_atom": -0.551, "structure_is_from": "the Materials Project"}], "energy_above_that_mixture_meV_per_atom": 69}, "structure": {"cell": {"a": 5.545, "b": 10.107, "c": 13.495}, "sites": [["Sr", "8i", 0, 0, 0.3614], ["Ni", "4a", 0, 0, 0], ["Ni", "8e", 0.25, 0.25, 0], ["Ni", "8f", 0.25, 0.25, 0.25], ["Ge", "16m", 0, 0.161, 0.1265]], "relaxed_in": "r²SCAN", "before_relaxation": {"source": "a calculated one from the Alexandria database", "space_group": "Fmmm", "cell": {"a": 5.594, "b": 10.07, "c": 13.77}, "sites": [["Sr", "8i", 0, 0, 0.3624], ["Ni", "4a", 0, 0, 0], ["Ni", "8e", 0.25, 0.25, 0], ["Ni", "8f", 0.25, 0.25, 0.25], ["Ge", "16m", 0, 0.1607, 0.127]]}}, "notes_on_the_results": {"notes": ["Another structure of this formula, one built by analogy with a form of Ba₂Ni₅Ge₄, in space group C2/m, lies 63 meV per atom below the crystal. That structure has a formation energy of −0.481 eV per atom and 17.6 Å³ per atom, and is listed with 11 atoms in its primitive cell. On its own mesh of k-points, that structure's gap is zero in r²SCAN.", "No lower state came from starting with parallel or opposed spins."]}, "run_times": {"relaxation_and_ground_state": ["The learned potential PET-OMat, first guess at the structure, which DFT may not use (11 atoms): 10 s on 4 vCPUs (AMD EPYC).", "r²SCAN single point, 10 runs (11 atoms): from 19 s (240 k-points, light settings) to 68 s (240 k-points, spin-polarised, light settings) on 4 vCPUs (Intel Xeon), summing to 7.0 min.", "r²SCAN single point (11 atoms, 240 k-points, spin-polarised, light settings): 26 s on 16 vCPUs (Intel Xeon).", "r²SCAN relaxation (11 atoms, 240 k-points, 6 steps): 16 s on 16 vCPUs (Intel Xeon).", "r²SCAN single point with band energies (11 atoms, 240 k-points, bands at 229 k-points): 24 s on 16 vCPUs (Intel Xeon).", "Together these used 46 vCPU-minutes."]}}